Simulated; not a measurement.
{"formula": "Ti6MnAl2", "space_group": "P-62m", "property": "orbital make-up of the electronic states", "method": {"name": "r²SCAN, with Löwdin's projections of the states", "program": "our DFT code", "known_error": "In our tests on 61 crystals, our DFT code and VASP agreed within 0.05 eV on a centre and 1 point on a share nine times in ten, but another choice of orbitals often changes a share by 10 to 60% of itself, and typically moves a centre by 0.1 eV, or by 0.3 for an early metal's d and 0.7 for a metal's p."}, "notes": ["Our DFT code projects the states on free atoms' orbitals, made orthogonal by Löwdin's method, and our own script averages over energy, so counts and shares are approximate.", "A shell's centre is the mean energy of the middle 80% of its filled states, over all its element's atoms, and its marks are the means around their 10% and 90% points. Its count includes its share of the bonds, so a formally empty shell has one too.", "Energies are from the Fermi level, and states are counted down to −12 eV, or −17 for Ti 3d and Al 3p. A shell may have gaps between its marks, so its centre is a mean and needn't be a level. Weight in a distant band can pull a mark far out, and the centre too.", "Densities of states are of both spins, and are converged to about 5%, except beside narrow peaks and in dips. Those at the Fermi level are averaged over about 0.1 eV, so beside a steep edge they take in its tail.", "The rest of the states lies in shells that aren't named, such as most elements' outer s, or in no orbital, as between the atoms. Most metals' empty p shells aren't projected on, so their neighbours' counts and shares take in part of that weight.", "The remaining notes are on the crystal's structure and ground state.", "r²SCAN can give a metal moments that are too large, or that the real one lacks, and can choose the wrong order."], "caution": "The crystal's structure or ground state is in some doubt; see the notes after the results.", "structure": {"cell": {"a": 7.492, "c": 3.05}, "sites": [["Ti", "3f", 0.3741, 0, 0], ["Ti", "3g", 0.7366, 0, 0.5], ["Mn", "1a", 0, 0, 0], ["Al", "2d", "1/3", "2/3", 0.5]], "relaxed_in": "r²SCAN", "starting_structure": "a calculated one from the Alexandria database"}, "values": {"filled_shells": {"Ti 3d": {"electrons_per_atom": 2.9, "centre_eV": -1.26, "lower_mark_eV": -3.1, "upper_mark_eV": -0.2}, "Mn 3d": {"electrons_per_atom": 5.8, "centre_eV": -2.27, "lower_mark_eV": -3.1, "upper_mark_eV": -0.8}, "Al 3p": {"electrons_per_atom": 2.6, "centre_eV": -2.25, "lower_mark_eV": -5.0, "upper_mark_eV": -0.6}}, "states_at_the_fermi_level_per_eV_per_atom": 0.84, "mean_states_per_eV_per_atom_in_ranges_from_the_fermi_level": {"−1.5 to 0 eV": 1.23, "−0.3 to 0 eV": 1.25, "0 to 0.3 eV": 0.55, "0 to 1.5 eV": 1.0}, "shares_at_the_fermi_level_percent": {"Ti 3d": 75, "Al 3p": 7, "Mn 3d": 6, "the rest": 13}, "states_at_the_fermi_level_per_eV_per_atom_of_its_element": {"Ti 3d": 0.94, "Mn 3d": 0.44, "Al 3p": 0.25}}, "ground_state": {"method": "r²SCAN", "program": "our DFT code", "energy_above_hull_meV_per_atom": 83, "magnetic_order": "antiferromagnetic"}, "notes_on_the_results": {"notes": ["Within 1.5 eV of the Fermi level the density of states, per eV and atom and averaged over about 0.1 eV, is highest (1.53) at the upper end of that range. Within 1.5 eV of the Fermi level it is lowest (0.49) at +0.20 eV.", "The remaining notes are on the crystal's structure and ground state.", "A non-collinear magnetic order, of which none was calculated, is likely to be lower.", "In its magnetic order, a distortion shifts atoms by up to 0.01 Å, which is averaged out in the structure that is given."]}, "run_times": {"this_property": ["Our DFT code, r²SCAN single point with density of states (18 atoms, 7×7×7 k-mesh, 12×12×12 k-mesh for the density of states, spin-polarised): 3.1 min on 16 vCPUs (AMD EPYC)."]}}